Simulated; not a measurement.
{"formula": "Dy2OsB6", "space_group": "Pbam", "property": "Bader charges", "method": {"name": "r²SCAN, with Bader's analysis of the density", "program": "our DFT code", "known_error": "In our tests on ten compounds of lanthanides with 4f in the core, our DFT code's charge on the lanthanide was 0.03 to 0.08 e higher than VASP's, and no other element's differed by more."}, "notes": ["Sites are numbered by element in the order of the structure's list, and are given only where an element's atoms differ by 0.05 e or more.", "A Bader charge is not an oxidation state: in a salt it's usually smaller, and in an alloy it also counts how the atoms share the space.", "Our own script averages the atoms' charges, and gives any maximum of the density on a bond between two like atoms of a non-metal or metalloid to those atoms.", "Electrons between the atoms, as in an electride, count as an atom's unless the density has a maximum there.", "The values leave out spin–orbit coupling.", "The remaining notes are on the crystal's structure and ground state.", "Dy is calculated as trivalent, with its 4f electrons held in the core, so their moment and levels are left out. Its PAW file is pslibrary's, regenerated with an added f projector that was set by agreement with VASP.", "The ground state's values with spin–orbit coupling are our DFT code's without it, plus the changes that VASP finds in r²SCAN, since our DFT code can't add it with our PAW files that hold 4f electrons in the core."], "structure": {"cell": {"a": 9.142, "b": 11.507, "c": 3.653}, "sites": [["Dy", "4g", 0.0559, 0.1265, 0], ["Dy", "4g", 0.1778, 0.4137, 0], ["Os", "4g", 0.1374, 0.6785, 0], ["B", "4h", 0.0163, 0.2869, 0.5], ["B", "4h", 0.0536, 0.5673, 0.5], ["B", "4h", 0.1115, 0.969, 0.5], ["B", "4h", 0.1322, 0.8141, 0.5], ["B", "4h", 0.2097, 0.2328, 0.5], ["B", "4h", 0.2471, 0.58, 0.5]], "relaxed_in": "r²SCAN", "starting_structure": "a calculated one from the Materials Project"}, "values": {"mean_charges_e": {"Dy": 1.64, "Os": -0.12, "B": -0.53}, "charges_of_unlike_sites_e": {"Dy1": 1.56, "Dy2": 1.73, "B1": -0.5, "B2": -0.44, "B3": -0.8, "B4": -0.45, "B5": -0.5, "B6": -0.48}, "mean_basin_volumes_Å3": {"Dy": 13.3, "Os": 16.0, "B": 8.9}}, "ground_state": {"method": "r²SCAN", "program": "our DFT code", "energy_above_hull_meV_per_atom": 0, "magnetic_order_without_4f_moments": "none"}, "run_times": {"this_property": ["Our DFT code, r²SCAN single point with Bader charges (36 atoms, 240 k-points): 43 s on 16 vCPUs (AMD EPYC)."]}}